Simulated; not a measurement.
{"formula": "Ni2IrSn4", "space_group": "R-3m", "property": "optical response and colour of a metal", "method": {"name": "r²SCAN", "program": "dft", "known_error": "In our tests on 21 metals, its reflectance near 633 nm missed the measured one by 4 percentage points in the median, but by 19 to 28 in copper, TiN and AuAl₂, and in an earlier test by 38 in VN."}, "notes": ["The spectrum is that of independent particles, without local fields or spin–orbit coupling. The free electrons' damping isn't calculated, but taken as 0.1 eV. The transitions between bands are smeared by 0.1 eV, and their lifetimes, which would smooth peaks and dips, are left out.", "A reflectance is a flat surface's at normal incidence, and the colour is that of its mirror reflection in daylight. They and ε are means over polarisations. The film is free-standing and has that mean ε, and the sunlight is AM1.5G. The sphere is far smaller than the wavelength, and a value for a range is a mean over photon energy. The dip is the lowest clear local minimum from 390 to 750 nm, and its place is only rough.", "The lowest plasmon is taken as the first energy at which ε₁ rises through zero with an ε₂ under 2, or under 5 if that zero is sharp. The strongest peak of energy loss can lie far higher. Over 8 eV ε₁ often grazes zero, so the plasmon can be many eV wide, and another zero could have counted. Its energy hasn't been tested against measurement."], "structure": {"cell": {"a": 4.117, "c": 27.115}, "sites": [["Ir", "3a", 0, 0, 0], ["Ni", "6c", 0, 0, 0.0973], ["Sn", "6c", 0, 0, 0.1998], ["Sn", "6c", 0, 0, 0.3807]], "relaxed_in": "r²SCAN", "starting_structure": "a guess, made by putting other elements into a known structure and scaling its cell"}, "values": {"unscreened_plasma_energy_of_free_electrons_eV": 5.73, "least_unscreened_plasma_energy_over_polarisations_eV": 4.19, "polarisation_of_plasmon_and_onset": "across c", "lowest_plasmon_eV": 15.55, "interband_onset_eV": null, "reflectance_percent": {"450 nm": 52, "550 nm": 52, "633 nm": 51, "650 nm": 50}, "permittivity_at_633_nm": {"ε1": 3.6, "ε2": 18}, "dip_in_reflectance": {"wavelength_nm": 670, "reflectance_percent": 50}, "interband_ε2": {"0.5 eV": 37, "0.75 eV": 42, "1 eV": 20, "1.25 eV": 18, "1.5 eV": 17, "2 eV": 18, "3 eV": 17, "5 eV": 8.8}, "colour_CIELAB": {"L*": 77, "a*": -1, "b*": -1, "C*": 1}, "sunlight_absorbed_by_an_opaque_piece_percent": 41, "daylight_through_a_10_nm_film_percent": 24, "width_of_hyperbolic_range_eV": 0.0, "absorption_of_a_small_sphere_in_water_um2_per_um3": {"400 to 700 nm": 13, "700 to 1350 nm": 6.5}, "mean_interband_ε2_from_800_to_2500_nm": 27}, "ground_state": {"method": "r²SCAN", "program": "dft", "energy_above_hull_meV_per_atom": 56, "magnetic_order": "none"}, "notes_on_the_results": {"notes": ["The free electrons' plasma energy is 5.73 eV (6.4 across c and 4.2 along c). The plasmon is given for light polarised across c, where the crystal conducts best. With the transitions between bands, the lowest plasmon lies at 15.55 eV, where that polarisation's ε₁ rises through zero and ε₂, with the free electrons' part, is 0.71.", "Up to 8 eV, the mean ε₂ of the transitions between bands has a local peak of 20 at 2.4 eV. For light polarised across c, the ε₂ of the transitions between bands is already over 1 at 0.3 eV, the lowest energy that is looked at, so no onset is given. A clear window, in which it stays under 1 just above the plasmon, is looked for only where the plasmon lies under 5 eV.", "At 633 nm, by axis, ε is −0.85 + 19i across c and 13 + 14i along c. Depending on the polarisation, it reflects 54% across c and 43% along c, a contrast of 11 points.", "The absorption of a small sphere of it in water has no strong, clear peak between 0.5 and 5 eV, but rises to 61 μm² per μm³ by 5 eV. The sphere's plasmon needs ε₁ near −3.5 and a small ε₂.", "From 1.24 eV to 3.75 eV, ε₁ is negative for one polarisation and positive for another. But to count as hyperbolic it has to be larger in size than ε₂ in both, and no such range is 0.05 eV wide. Within that stretch it comes nearest at 1.50 eV, where ε is −11 + 21i across c and 6.1 + 12i along c.", "The remaining notes are on the crystal's structure and ground state.", "Another structure of this formula, one from Alexandria in space group C2/m, lies 12 meV per atom below the crystal."]}, "run_times": {"this_property": ["r²SCAN single point with independent-particle optics (7 atoms, 512 k-points, 111 bands, k·p interpolation between the k-points): 2.0 min on 4 vCPUs (Intel Xeon)."]}}